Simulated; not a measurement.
{"material": "amorphous SiO₂/largely crystalline HfO₂ with an oxide layer of 50% Hg and 50% Sc", "family": "dipole layers between amorphous silica and largely crystalline hafnia", "design": {"dopant": "Sc", "codopant": "Hg", "share": 50}, "added_cations_1e14_per_cm2": {"Hg": 3.63, "Sc": 3.63}, "method": "Learned potentials made this structure. NEP89 quenched the two films, and PET-MAD relaxed them, and then, with every mass set to 25 u, melted the middle of the stack at 5000 K, held it at 3200 K for 4.5 ps, cooled it to 1400 K in 9 ps and then to 100 K, and relaxed it. r²SCAN at 500 eV (PAW, Γ point, dipole correction) then relaxed it for up to 12 steps, towards 0.12 eV/Å. Atoms tagged 0 stayed where the potentials put them, and those tagged 2 moved as one body. The undoped stacks' and crystalline oxides' values were calculated beforehand in the DFT code, with the same PAW files. A threshold shift is the vacuum step of a blank, which is the same stack with a layer of HfO₂, less this stack's.", "check_against_measurements": "This method missed its check: for six elements, differences between mean shifts were 0.32 V off, where 0.25 was allowed and predicting no change gives 0.44. That supports a large change's direction, and not its size. The other quantities are unchecked. No measured shift was compared for Hg. Measured with Sc alone, in other stacks: −0.05 V for a whole film of its oxide, with fixed charge taken out (Adachi et al., ECS Transactions 11(4), 157, 2007).", "limits": "There is no silicon channel, gate metal or fixed charge, and the layer was put at the interface by hand. The potentials have no explicit long-range electrostatics. PET-MAD's energies favour large dipoles more than r²SCAN's do, so it probably exaggerates differences between layers. The slab's free faces can set its gap. The melt's height is fixed by an assumed volume for each oxide, which the added thickness mostly repeats.", "note": "This is one small glass. Its step scatters from glass to glass by 0.6 to 1.2 V, depending on the layer, so only the mean of many is a prediction. A state's shares are as the DFT code divides it among the atoms, and another division would give other shares.", "zero_of_the_shifts": "The blank only adds HfO₂ to HfO₂, which should shift nothing, yet its vacuum step lies 0.26 ± 0.05 V from that of the stack with no layer, for an unknown cause. So the zero of these shifts is unsure by about that much, and those from the blank were mostly more negative than the measured ones.", "r2SCAN": {"vacuum_step_hafnia_less_silica_eV": 0.842, "slab_gap_eV": 1.718, "highest_filled_state_shares": {"Si": 0.0, "O": 0.95, "Hf": 0.05, "Hg": 0.0, "Sc": 0.0}, "lowest_empty_state_shares": {"Si": 0.06, "O": 0.94, "Hf": 0.0, "Hg": 0.0, "Sc": 0.0}, "threshold_shift_V": -2.626, "largest_force_left_eV_per_angstrom": 2.6, "dopants": {"Hg": {"effective_coordination_number": 2.05, "oxygen_bond_angstrom": 2.165, "share_of_its_oxygens_on_Si": 0.56, "share_of_its_oxygens_on_Hf": 0.33}, "Sc": {"effective_coordination_number": 4.96, "oxygen_bond_angstrom": 2.057, "share_of_its_oxygens_on_Si": 0.33, "share_of_its_oxygens_on_Hf": 0.6}}, "Si_O_Si_bridges": 41, "oxygens_on_one_Si": 14, "O_O_bonds": 1}, "structure_from_the_learned_potentials": {"cell_angstrom": [10.5, 10.5, 29.0], "elements": "Si Si Si O O Si O Si O O O O O Si O Si O Si O O O Si O O Si O O O O O Si Si Si O Si Si O Si O O O O Si O Si O O O O O Si Si O O O Si Si O O O Si O O Si O O O O O O O O O O Hf O Hf Hf Hf O O Hf O O O O O O Hf Hf O Hf Hf O O Hf Hf O O Hf Hf Hf O O O Hf O Hf O Hf Hf O O O O O Hf O O Hf O O O O O O O O O O Hf O O O O O Hf O O Hf O O O Hf O Hg Hg O Hg Sc Hg Sc O O O O O Sc Sc O O O", "tags": "011111111000010101011101111100100011001111100111110000000001000010010111211122221121122112212122121221212111221211121122111121211211222121222221111111111111111111", "positions_angstrom": [[6.223, 4.49, 6.626], [6.356, 4.534, 9.759], [8.401, 2.451, 10.87], [4.653, 4.523, 13.248], [7.089, 3.817, 14.124], [1.752, 4.848, 11.3], [0.936, 4.746, 9.833], [8.491, 3.026, 13.99], [10.484, 7.707, 10.911], [4.187, 0.811, 5.976], [7.568, 8.087, 6.078], [6.368, 3.982, 8.154], [7.666, 4.291, 5.878], [3.52, 7.579, 11.466], [9.73, 7.758, 7.559], [4.388, 3.658, 11.856], [4.166, 2.169, 8.17], [9.156, 0.853, 16.291], [9.373, 4.705, 7.813], [8.72, 2.43, 12.481], [4.38, 8.225, 12.659], [6.159, 6.297, 16.339], [4.89, 8.663, 6.431], [1.229, 5.323, 15.263], [0.794, 4.197, 14.162], [2.627, 6.212, 11.494], [6.642, 9.052, 10.622], [0.208, 0.493, 16.27], [3.679, 10.112, 8.269], [10.27, 10.38, 7.286], [7.247, 10.245, 9.564], [9.988, 9.17, 8.3], [6.169, 7.696, 6.886], [6.127, 0.39, 8.451], [6.128, 7.56, 10.021], [5.499, 3.934, 14.524], [9.416, 6.224, 5.529], [9.2, 7.764, 6.024], [7.298, 3.576, 10.617], [2.788, 3.594, 11.495], [0.396, 10.316, 11.281], [1.63, 2.816, 14.279], [0.963, 8.951, 10.556], [8.571, 9.499, 8.977], [10.389, 3.931, 8.825], [4.571, 7.338, 10.255], [7.777, 0.98, 10.496], [6.838, 6.079, 10.152], [2.484, 8.745, 11.026], [3.25, 7.562, 15.077], [9.216, 4.729, 6.183], [3.746, 9.859, 6.649], [6.428, 7.874, 8.51], [5.076, 3.48, 6.021], [2.205, 9.547, 6.109], [0.645, 10.102, 5.953], [0.906, 2.618, 6.284], [0.977, 9.071, 8.92], [0.717, 1.18, 5.481], [4.918, 4.349, 10.465], [3.995, 2.358, 6.55], [5.842, 6.102, 6.588], [2.51, 2.918, 6.158], [4.596, 0.791, 8.932], [4.437, 0.648, 10.49], [0.59, 2.769, 7.904], [10.373, 3.712, 5.607], [9.609, 2.955, 9.919], [10.183, 8.895, 5.258], [0.779, 4.759, 12.603], [5.139, 2.316, 12.289], [2.631, 0.769, 17.87], [9.658, 4.593, 21.92], [4.39, 8.495, 19.918], [8.149, 4.755, 18.339], [7.647, 5.809, 16.678], [0.909, 0.458, 22.213], [6.158, 8.366, 23.31], [2.654, 3.12, 23.312], [6.158, 9.84, 21.921], [6.081, 0.924, 18.06], [9.654, 2.127, 19.594], [6.157, 1.868, 21.727], [0.837, 0.726, 19.86], [6.109, 10.299, 14.018], [4.406, 1.823, 23.685], [0.908, 1.828, 23.685], [2.83, 8.657, 17.914], [4.38, 4.614, 18.417], [9.657, 3.122, 23.312], [2.659, 9.843, 21.926], [9.665, 7.572, 19.624], [6.154, 3.119, 23.312], [9.826, 3.606, 18.025], [0.908, 7.076, 23.686], [9.661, 8.371, 23.314], [4.416, 10.003, 18.312], [2.658, 1.87, 21.727], [5.102, 2.536, 15.248], [4.407, 0.456, 22.212], [4.405, 5.705, 22.205], [7.74, 10.047, 18.501], [6.161, 7.117, 21.723], [4.375, 5.894, 20.044], [7.903, 1.824, 23.683], [1.012, 9.736, 17.848], [5.26, 5.076, 15.698], [2.622, 2.013, 19.554], [7.908, 7.073, 23.679], [0.907, 5.71, 22.209], [6.091, 7.412, 19.596], [0.904, 4.27, 23.739], [0.929, 3.25, 19.976], [6.233, 3.873, 18.175], [2.618, 3.524, 18.02], [4.406, 4.264, 23.733], [0.942, 4.684, 18.581], [1.072, 5.953, 20.152], [9.664, 1.872, 21.728], [2.658, 8.369, 23.312], [4.363, 3.189, 19.82], [4.211, 0.646, 20.03], [4.546, 10.202, 16.24], [7.777, 5.994, 19.923], [7.906, 4.266, 23.734], [6.137, 8.863, 18.144], [9.66, 9.843, 21.925], [7.825, 8.49, 19.931], [8.88, 1.298, 17.848], [6.157, 4.59, 21.92], [2.703, 7.392, 19.606], [7.964, 0.736, 20.127], [4.409, 7.071, 23.679], [2.656, 7.12, 21.725], [9.668, 7.122, 21.726], [7.968, 10.18, 16.287], [7.906, 5.705, 22.208], [1.006, 8.478, 19.662], [2.654, 4.592, 21.924], [7.907, 0.455, 22.212], [4.41, 9.513, 23.737], [7.906, 9.515, 23.738], [0.91, 9.518, 23.742], [1.933, 6.926, 16.206], [5.428, 6.422, 17.83], [1.806, 0.388, 12.614], [2.713, 1.659, 15.723], [0.683, 8.352, 16.449], [7.934, 8.524, 14.577], [6.083, 0.832, 15.743], [9.421, 8.04, 12.607], [4.563, 8.878, 14.589], [9.696, 3.972, 14.429], [8.465, 1.817, 15.136], [9.574, 9.201, 18.34], [6.087, 7.642, 15.452], [9.873, 6.119, 18.27], [5.014, 0.403, 12.379], [6.238, 2.297, 19.614], [2.551, 6.035, 17.983], [8.041, 3.301, 19.871], [3.466, 0.269, 13.738]]}, "structure_after_r2SCAN": {"cell_angstrom": [10.5, 10.5, 29.0], "elements": "Si Si Si O O Si O Si O O O O O Si O Si O Si O O O Si O O Si O O O O O Si Si Si O Si Si O Si O O O O Si O Si O O O O O Si Si O O O Si Si O O O Si O O Si O O O O O O O O O O Hf O Hf Hf Hf O O Hf O O O O O O Hf Hf O Hf Hf O O Hf Hf O O Hf Hf Hf O O O Hf O Hf O Hf Hf O O O O O Hf O O Hf O O O O O O O O O O Hf O O O O O Hf O O Hf O O O Hf O Hg Hg O Hg Sc Hg Sc O O O O O Sc Sc O O O", "tags": "011111111000010101011101111100100011001111100111110000000001000010010111211122221121122112212122121221212111221211121122111121211211222121222221111111111111111111", "positions_angstrom": [[6.223, 4.49, 6.626], [6.273, 4.484, 9.734], [8.343, 2.419, 10.796], [4.698, 3.631, 12.849], [7.015, 3.458, 13.938], [1.673, 4.642, 11.252], [0.882, 4.748, 9.809], [8.424, 2.679, 13.893], [10.501, 7.395, 10.75], [4.187, 0.811, 5.976], [7.568, 8.087, 6.078], [6.368, 3.982, 8.154], [7.666, 4.291, 5.878], [3.466, 7.277, 11.245], [9.73, 7.758, 7.559], [4.16, 3.221, 11.366], [4.166, 2.169, 8.17], [8.88, 0.328, 16.011], [9.373, 4.705, 7.813], [8.727, 2.246, 12.349], [4.611, 7.825, 12.277], [5.832, 5.775, 16.026], [4.89, 8.663, 6.431], [1.12, 4.856, 15.306], [0.693, 3.873, 14.101], [2.739, 5.854, 11.439], [6.34, 9.122, 10.551], [-0.071, -0.038, 15.952], [3.679, 10.112, 8.269], [10.27, 10.38, 7.286], [7.247, 10.209, 9.515], [9.988, 9.17, 8.3], [6.169, 7.696, 6.886], [6.127, 0.39, 8.451], [5.915, 7.505, 9.951], [5.437, 3.368, 14.309], [9.416, 6.224, 5.529], [9.2, 7.764, 6.024], [7.178, 3.53, 10.648], [2.568, 3.248, 11.205], [0.312, 10.023, 11.37], [1.564, 2.498, 14.079], [0.881, 8.719, 10.547], [8.571, 9.499, 8.977], [10.389, 3.931, 8.825], [4.329, 7.268, 9.847], [7.685, 0.946, 10.45], [6.608, 6.04, 10.208], [2.421, 8.475, 11.039], [2.775, 7.258, 14.406], [9.216, 4.729, 6.183], [3.746, 9.859, 6.649], [6.428, 7.874, 8.51], [5.076, 3.48, 6.021], [2.205, 9.547, 6.109], [0.645, 10.102, 5.953], [0.906, 2.618, 6.284], [0.977, 9.071, 8.92], [0.717, 1.18, 5.481], [4.745, 4.159, 10.182], [3.995, 2.358, 6.55], [5.842, 6.102, 6.588], [2.51, 2.918, 6.158], [4.596, 0.791, 8.932], [4.082, 0.71, 10.489], [0.59, 2.769, 7.904], [10.373, 3.712, 5.607], [9.522, 2.957, 9.852], [10.183, 8.895, 5.258], [0.765, 4.552, 12.586], [4.881, 1.642, 11.339], [2.282, 0.264, 17.495], [9.298, 4.065, 21.568], [4.054, 7.982, 19.554], [7.836, 4.243, 17.999], [7.321, 5.276, 16.304], [0.549, -0.07, 21.861], [5.798, 7.839, 22.958], [2.294, 2.592, 22.96], [5.798, 9.313, 21.568], [5.78, 0.394, 17.725], [9.346, 1.651, 19.268], [5.798, 1.34, 21.375], [0.502, 0.215, 19.489], [6.098, 9.69, 13.761], [4.046, 1.296, 23.333], [0.548, 1.301, 23.333], [2.534, 8.107, 17.49], [4.039, 4.099, 18.117], [9.298, 2.594, 22.96], [2.299, 9.315, 21.574], [9.333, 7.043, 19.301], [5.795, 2.591, 22.96], [9.505, 3.103, 17.637], [0.548, 6.549, 23.334], [9.301, 7.843, 22.962], [4.132, 9.463, 17.978], [2.298, 1.343, 21.375], [5.048, 1.963, 14.899], [4.048, -0.071, 21.86], [4.046, 5.177, 21.853], [7.439, 9.519, 18.201], [5.801, 6.589, 21.371], [4.055, 5.386, 19.716], [7.544, 1.296, 23.331], [0.669, 9.191, 17.542], [4.945, 4.59, 15.272], [2.29, 1.521, 19.242], [7.549, 6.546, 23.327], [0.547, 5.182, 21.857], [5.771, 6.891, 19.268], [0.544, 3.743, 23.386], [0.607, 2.77, 19.583], [5.89, 3.366, 17.826], [2.306, 2.997, 17.659], [4.046, 3.737, 23.381], [0.615, 4.218, 18.167], [0.715, 5.44, 19.776], [9.304, 1.345, 21.376], [2.299, 7.841, 22.96], [4.023, 2.677, 19.504], [3.841, 0.121, 19.663], [4.288, 9.659, 15.93], [7.416, 5.48, 19.57], [7.546, 3.738, 23.382], [5.836, 8.333, 17.814], [9.3, 9.315, 21.573], [7.502, 7.979, 19.628], [8.61, 0.772, 17.556], [5.797, 4.062, 21.568], [2.379, 6.859, 19.294], [7.598, 0.25, 19.788], [4.049, 6.544, 23.327], [2.297, 6.592, 21.373], [9.309, 6.595, 21.374], [7.705, 9.669, 15.988], [7.547, 5.177, 21.856], [0.703, 7.964, 19.309], [2.295, 4.065, 21.571], [7.548, -0.073, 21.86], [4.05, 8.986, 23.385], [7.547, 8.987, 23.386], [0.55, 8.991, 23.39], [1.826, 6.643, 15.934], [5.076, 5.896, 17.48], [1.862, 0.08, 12.588], [2.078, 1.447, 15.741], [0.335, 7.797, 16.153], [7.84, 7.739, 14.469], [5.871, 0.258, 15.52], [9.54, 7.482, 12.598], [4.317, 8.394, 14.388], [9.613, 3.614, 14.384], [8.294, 1.378, 14.881], [9.258, 8.664, 18.02], [5.763, 7.125, 15.168], [9.502, 5.61, 17.933], [5.254, -0.683, 12.118], [5.925, 1.793, 19.283], [2.29, 5.525, 17.684], [7.72, 2.812, 19.517], [3.712, -0.369, 13.29]]}, "run_times": ["melt and quench of 2 cells with the learned potential PET-MAD, 64 runs (162 atoms): 2,800 to 8,957 s each on 4 vCPUs (AMD EPYC, Intel Xeon).", "r²SCAN relaxation, 122 runs (162 atoms): 133 to 1,452 s each on 16 vCPUs (AMD EPYC, Intel Xeon).", "HSE06 single point, 2 runs (162 atoms): 422 to 810 s each on 16 vCPUs (AMD EPYC, Intel Xeon)."]}